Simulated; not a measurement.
{"material": "amorphous Al₀.₆Ta₀.₄O₁.₉ on 4H-SiC", "family": "amorphous insulators on GaN and silicon carbide", "design": {"channel": "4H-SiC", "host": "Al", "guest": "Ta", "share": 0.4, "nitrogen": 0}, "what": "one periodic stack of amorphous Al₀.₆Ta₀.₄O₁.₉ and 4H-SiC(0001), with two interfaces", "formula": "Al22Ta14C120H24O80Si120", "method": "Quenched from the melt with the learned potential PET-MAD, and partly relaxed in r²SCAN with the channel's inner planes held. The barriers use this stack's line-up, HSE06 edges for the channel, and dielectric-dependent PBE0 edges for the vibrating glass. The channel is two mirrored halves, whose backs are capped with hydrogen and face each other across a gap.", "check_against_measurements": {"summary": "Barriers for holes were compared with 18 photoemission values from three groups, mostly of simple oxides on GaN. A change of insulator within one group's values was 0.63 eV off, against 1.03 eV for predicting no change, but among the metal oxides alone it was hardly better than predicting no change. Barriers for electrons failed the same check (1.6 eV off, no better than no change), and oxynitrides, the interface's own dipole and the other properties are unchecked.", "properties": {"barrier for holes": {"bar": "missed, with an error in a change of 0.63 eV, where 0.5 was allowed and predicting no change gives 1.03", "least_change_taken_as_resolved": "0.65 eV"}}, "failed": {"barrier for electrons": "an error in a change of 1.63 eV, against a bar of 0.50 and 1.60 for predicting no change"}}, "known_limit": "Against 12 measured cases on GaN and SiC, ten of this method's conduction edges were within about 0.8 eV, as often high as low. MgO's was about 3 eV too low, and that of an oxide of Al and Ti 1.5 eV too high. So a change in the barrier for electrons between insulators was no better than predicting none.", "caveats": ["By our own rule, a cell is partly crystallised if its cations' strongest Bragg peak is over half a perfect crystal's. Glassy ones have 0.15 to 0.4 of it, and some lie between.", "The hybrid's gaps of these glasses can miss those of real films by about 2 eV either way. Silica's is 9.9 eV against a measured 8.9 (Afanas'ev and Stesmans, 2000), and MgO's barriers on GaN are 2.3 eV for holes and 0.1 for electrons, against a measured 1.2 and 2.8 (Supardan and colleagues, 2019)."], "against_photoemission": "This very pair wasn't compared. In the check's Al₂O₃ on 4H-SiC, the insulator's conduction edge over the channel's valence edge is 0.82 eV below one group's measured value, and the barrier for holes is 0.71 eV above one group's measured value. This design may miss by another amount.", "quench_ps": 13.8, "partly_crystallised": false, "strongest_bragg_peak_of_the_cations": 0.252, "barriers_ev": {"electrons": 0.963, "holes": 2.387}, "r2scan_gap_at_one_k_point_ev": 2.533, "largest_force_left_ev_angstrom": 0.142, "structure_from_learned_potential": {"lattice_angstrom": [[9.228, 5.328, 0.0], [-9.228, 5.328, 0.0], [0.0, 0.0, 44.873]], "sites_fractional": [["Si", 0.003, 0.5013, 0.6117], ["Si", 0.1697, 0.8365, 0.6098], ["Si", 0.9983, 0.0056, 0.6112], ["Si", 0.1704, 0.3364, 0.611], ["Si", 0.331, 0.6685, 0.6123], ["Si", 0.3325, 0.1683, 0.6089], ["Si", 0.5044, 0.5031, 0.61], ["Si", 0.6697, 0.8331, 0.6119], ["Si", 0.4966, 0.0033, 0.6113], ["Si", 0.6695, 0.3325, 0.6114], ["Si", 0.8355, 0.6669, 0.6087], ["Si", 0.8317, 0.1667, 0.611], ["C", 0.1667, 0.668, 0.5963], ["C", 0.3345, 0.0037, 0.5954], ["C", 0.1663, 0.1681, 0.5963], ["C", 0.3367, 0.5037, 0.597], ["C", 0.5015, 0.8358, 0.5991], ["C", 0.5026, 0.3349, 0.597], ["C", 0.6677, 0.6685, 0.5962], ["C", 0.8311, 0.0005, 0.5967], ["C", 0.6661, 0.1663, 0.5968], ["C", 0.8347, 0.4985, 0.5968], ["C", 0.0012, 0.8379, 0.5972], ["C", 0.0006, 0.3324, 0.5977], ["Si", 0.1666, 0.6666, 0.5548], ["Si", 0.3337, 0.0006, 0.5541], ["Si", 0.1661, 0.1666, 0.5544], ["Si", 0.3338, 0.5009, 0.5549], ["Si", 0.5003, 0.8338, 0.5556], ["Si", 0.5007, 0.3336, 0.5546], ["Si", 0.6663, 0.6672, 0.5543], ["Si", 0.8326, 0.9999, 0.5547], ["Si", 0.6665, 0.1664, 0.5547], ["Si", 0.8337, 0.4992, 0.5547], ["Si", 0.0004, 0.8345, 0.5548], ["Si", 0.0001, 0.3331, 0.5551], ["C", 0.1667, 0.5, 0.5407], ["C", 0.3333, 0.8333, 0.5407], ["C", 0.1667, 1.0, 0.5407], ["C", 0.3333, 0.3333, 0.5407], ["C", 0.5, 0.6667, 0.5407], ["C", 0.5, 0.1667, 0.5407], ["C", 0.6667, 0.5, 0.5407], ["C", 0.8333, 0.8333, 0.5407], ["C", 0.6667, 1.0, 0.5407], ["C", 0.8333, 0.3333, 0.5407], ["C", 0.0, 0.6667, 0.5407], ["C", 0.0, 0.1667, 0.5407], ["Si", 0.1667, 0.5, 0.4985], ["Si", 0.3333, 0.8333, 0.4985], ["Si", 0.1667, 1.0, 0.4985], ["Si", 0.3333, 0.3333, 0.4985], ["Si", 0.5, 0.6667, 0.4985], ["Si", 0.5, 0.1667, 0.4985], ["Si", 0.6667, 0.5, 0.4985], ["Si", 0.8333, 0.8333, 0.4985], ["Si", 0.6667, 1.0, 0.4985], ["Si", 0.8333, 0.3333, 0.4985], ["Si", 0.0, 0.6667, 0.4985], ["Si", 0.0, 0.1667, 0.4985], ["C", 0.1667, 0.6667, 0.4844], ["C", 0.3333, 0.0, 0.4844], ["C", 0.1667, 0.1667, 0.4844], ["C", 0.3333, 0.5, 0.4844], ["C", 0.5, 0.8333, 0.4844], ["C", 0.5, 0.3333, 0.4844], ["C", 0.6667, 0.6667, 0.4844], ["C", 0.8333, 0.0, 0.4844], ["C", 0.6667, 0.1667, 0.4844], ["C", 0.8333, 0.5, 0.4844], ["C", 0.0, 0.8333, 0.4844], ["C", 0.0, 0.3333, 0.4844], ["Si", 0.1667, 0.6667, 0.4424], ["Si", 0.3333, 0.0, 0.4424], ["Si", 0.1667, 0.1667, 0.4424], ["Si", 0.3333, 0.5, 0.4424], ["Si", 0.5, 0.8333, 0.4424], ["Si", 0.5, 0.3333, 0.4424], ["Si", 0.6667, 0.6667, 0.4424], ["Si", 0.8333, 0.0, 0.4424], ["Si", 0.6667, 0.1667, 0.4424], ["Si", 0.8333, 0.5, 0.4424], ["Si", 0.0, 0.8333, 0.4424], ["Si", 0.0, 0.3333, 0.4424], ["C", 1.0, 0.5, 0.4285], ["C", 0.1667, 0.8333, 0.4285], ["C", 0.0, 0.0, 0.4285], ["C", 0.1667, 0.3333, 0.4285], ["C", 0.3333, 0.6667, 0.4285], ["C", 0.3333, 0.1667, 0.4285], ["C", 0.5, 0.5, 0.4285], ["C", 0.6667, 0.8333, 0.4285], ["C", 0.5, 1.0, 0.4285], ["C", 0.6667, 0.3333, 0.4285], ["C", 0.8333, 0.6667, 0.4285], ["C", 0.8333, 0.1667, 0.4285], ["Si", 1.0, 0.5, 0.3863], ["Si", 0.1667, 0.8333, 0.3863], ["Si", 0.0, 0.0, 0.3863], ["Si", 0.1667, 0.3333, 0.3863], ["Si", 0.3333, 0.6667, 0.3863], ["Si", 0.3333, 0.1667, 0.3863], ["Si", 0.5, 0.5, 0.3863], ["Si", 0.6667, 0.8333, 0.3863], ["Si", 0.5, 1.0, 0.3863], ["Si", 0.6667, 0.3333, 0.3863], ["Si", 0.8333, 0.6667, 0.3863], ["Si", 0.8333, 0.1667, 0.3863], ["C", 0.1667, 0.6667, 0.3722], ["C", 0.3333, 0.0, 0.3722], ["C", 0.1667, 0.1667, 0.3722], ["C", 0.3333, 0.5, 0.3722], ["C", 0.5, 0.8333, 0.3722], ["C", 0.5, 0.3333, 0.3722], ["C", 0.6667, 0.6667, 0.3722], ["C", 0.8333, 0.0, 0.3722], ["C", 0.6667, 0.1667, 0.3722], ["C", 0.8333, 0.5, 0.3722], ["C", 0.0, 0.8333, 0.3722], ["C", 0.0, 0.3333, 0.3722], ["H", 0.1667, 0.6667, 0.3484], ["H", 0.3333, 0.0, 0.3484], ["H", 0.1667, 0.1667, 0.3484], ["H", 0.3333, 0.5, 0.3484], ["H", 0.5, 0.8333, 0.3484], ["H", 0.5, 0.3333, 0.3484], ["H", 0.6667, 0.6667, 0.3484], ["H", 0.8333, 0.0, 0.3484], ["H", 0.6667, 0.1667, 0.3484], ["H", 0.8333, 0.5, 0.3484], ["H", 0.0, 0.8333, 0.3484], ["H", 0.0, 0.3333, 0.3484], ["Si", 0.0012, 0.5085, 0.999], ["Si", 0.1716, 0.8383, 0.9995], ["Si", 0.9955, 0.9993, 0.9999], ["Si", 0.1703, 0.3323, 0.998], ["Si", 0.3285, 0.6651, 0.9986], ["Si", 0.3334, 0.1656, 0.0003], ["Si", 0.5007, 0.5021, 0.0018], ["Si", 0.664, 0.8288, 0.0005], ["Si", 0.5043, 0.006, 0.001], ["Si", 0.6713, 0.3338, 0.0005], ["Si", 0.829, 0.6637, 0.9995], ["Si", 0.8323, 0.1655, 0.9997], ["C", 0.1668, 0.6703, 0.0141], ["C", 0.3352, 0.0021, 0.0145], ["C", 0.1659, 0.1651, 0.0136], ["C", 0.332, 0.5003, 0.0138], ["C", 0.4981, 0.8333, 0.0129], ["C", 0.5011, 0.3326, 0.0134], ["C", 0.6672, 0.6668, 0.0153], ["C", 0.8303, 0.9991, 0.0144], ["C", 0.6699, 0.1687, 0.015], ["C", 0.8335, 0.5011, 0.0145], ["C", 0.9999, 0.8328, 0.0123], ["C", 0.002, 0.3363, 0.0112], ["Si", 0.1666, 0.6673, 0.0559], ["Si", 0.3334, 0.0002, 0.0564], ["Si", 0.1664, 0.1665, 0.0558], ["Si", 0.3325, 0.5001, 0.0558], ["Si", 0.4994, 0.8331, 0.0556], ["Si", 0.5002, 0.333, 0.056], ["Si", 0.6671, 0.6669, 0.0566], ["Si", 0.8327, 0.9999, 0.0562], ["Si", 0.6675, 0.1671, 0.0565], ["Si", 0.8335, 0.5003, 0.0562], ["Si", 1.0, 0.833, 0.0554], ["Si", 0.0006, 0.3341, 0.055], ["C", 0.1667, 0.5, 0.07], ["C", 0.3333, 0.8333, 0.07], ["C", 0.1667, 1.0, 0.07], ["C", 0.3333, 0.3333, 0.07], ["C", 0.5, 0.6667, 0.07], ["C", 0.5, 0.1667, 0.07], ["C", 0.6667, 0.5, 0.07], ["C", 0.8333, 0.8333, 0.07], ["C", 0.6667, 1.0, 0.07], ["C", 0.8333, 0.3333, 0.07], ["C", 0.0, 0.6667, 0.07], ["C", 0.0, 0.1667, 0.07], ["Si", 0.1667, 0.5, 0.1122], ["Si", 0.3333, 0.8333, 0.1122], ["Si", 0.1667, 1.0, 0.1122], ["Si", 0.3333, 0.3333, 0.1122], ["Si", 0.5, 0.6667, 0.1122], ["Si", 0.5, 0.1667, 0.1122], ["Si", 0.6667, 0.5, 0.1122], ["Si", 0.8333, 0.8333, 0.1122], ["Si", 0.6667, 1.0, 0.1122], ["Si", 0.8333, 0.3333, 0.1122], ["Si", 0.0, 0.6667, 0.1122], ["Si", 0.0, 0.1667, 0.1122], ["C", 0.1667, 0.6667, 0.1263], ["C", 0.3333, 0.0, 0.1263], ["C", 0.1667, 0.1667, 0.1263], ["C", 0.3333, 0.5, 0.1263], ["C", 0.5, 0.8333, 0.1263], ["C", 0.5, 0.3333, 0.1263], ["C", 0.6667, 0.6667, 0.1263], ["C", 0.8333, 0.0, 0.1263], ["C", 0.6667, 0.1667, 0.1263], ["C", 0.8333, 0.5, 0.1263], ["C", 0.0, 0.8333, 0.1263], ["C", 0.0, 0.3333, 0.1263], ["Si", 0.1667, 0.6667, 0.1683], ["Si", 0.3333, 0.0, 0.1683], ["Si", 0.1667, 0.1667, 0.1683], ["Si", 0.3333, 0.5, 0.1683], ["Si", 0.5, 0.8333, 0.1683], ["Si", 0.5, 0.3333, 0.1683], ["Si", 0.6667, 0.6667, 0.1683], ["Si", 0.8333, 0.0, 0.1683], ["Si", 0.6667, 0.1667, 0.1683], ["Si", 0.8333, 0.5, 0.1683], ["Si", 0.0, 0.8333, 0.1683], ["Si", 0.0, 0.3333, 0.1683], ["C", 1.0, 0.5, 0.1822], ["C", 0.1667, 0.8333, 0.1822], ["C", 0.0, 0.0, 0.1822], ["C", 0.1667, 0.3333, 0.1822], ["C", 0.3333, 0.6667, 0.1822], ["C", 0.3333, 0.1667, 0.1822], ["C", 0.5, 0.5, 0.1822], ["C", 0.6667, 0.8333, 0.1822], ["C", 0.5, 1.0, 0.1822], ["C", 0.6667, 0.3333, 0.1822], ["C", 0.8333, 0.6667, 0.1822], ["C", 0.8333, 0.1667, 0.1822], ["Si", 1.0, 0.5, 0.2244], ["Si", 0.1667, 0.8333, 0.2244], ["Si", 0.0, 0.0, 0.2244], ["Si", 0.1667, 0.3333, 0.2244], ["Si", 0.3333, 0.6667, 0.2244], ["Si", 0.3333, 0.1667, 0.2244], ["Si", 0.5, 0.5, 0.2244], ["Si", 0.6667, 0.8333, 0.2244], ["Si", 0.5, 1.0, 0.2244], ["Si", 0.6667, 0.3333, 0.2244], ["Si", 0.8333, 0.6667, 0.2244], ["Si", 0.8333, 0.1667, 0.2244], ["C", 0.1667, 0.6667, 0.2385], ["C", 0.3333, 0.0, 0.2385], ["C", 0.1667, 0.1667, 0.2385], ["C", 0.3333, 0.5, 0.2385], ["C", 0.5, 0.8333, 0.2385], ["C", 0.5, 0.3333, 0.2385], ["C", 0.6667, 0.6667, 0.2385], ["C", 0.8333, 0.0, 0.2385], ["C", 0.6667, 0.1667, 0.2385], ["C", 0.8333, 0.5, 0.2385], ["C", 0.0, 0.8333, 0.2385], ["C", 0.0, 0.3333, 0.2385], ["H", 0.1667, 0.6667, 0.2623], ["H", 0.3333, 0.0, 0.2623], ["H", 0.1667, 0.1667, 0.2623], ["H", 0.3333, 0.5, 0.2623], ["H", 0.5, 0.8333, 0.2623], ["H", 0.5, 0.3333, 0.2623], ["H", 0.6667, 0.6667, 0.2623], ["H", 0.8333, 0.0, 0.2623], ["H", 0.6667, 0.1667, 0.2623], ["H", 0.8333, 0.5, 0.2623], ["H", 0.0, 0.8333, 0.2623], ["H", 0.0, 0.3333, 0.2623], ["O", 0.194, 0.341, 0.6468], ["O", 0.4798, 0.0221, 0.6477], ["O", 0.4906, 0.7913, 0.8014], ["Al", 0.7354, 0.6521, 0.7992], ["O", 0.0604, 0.8145, 0.7475], ["O", 0.8066, 0.6396, 0.9632], ["O", 0.664, 0.0057, 0.6896], ["O", 0.764, 0.8064, 0.9157], ["Al", 0.2396, 0.2303, 0.8309], ["O", 0.3624, 0.3488, 0.7008], ["Ta", 0.6216, 0.6222, 0.9326], ["O", 0.2402, 0.1415, 0.9087], ["Al", 0.8286, 0.4963, 0.9417], ["O", 0.9733, 0.9984, 0.9639], ["Al", 0.1625, 0.5895, 0.671], ["O", 0.0007, 0.5428, 0.963], ["Al", 0.0769, 0.0385, 0.8867], ["O", 0.0095, 0.0233, 0.7702], ["O", 0.0753, 0.6402, 0.9105], ["Ta", 0.8949, 0.0941, 0.7569], ["O", 0.5113, 0.4955, 0.6476], ["O", 0.8375, 0.1088, 0.8065], ["O", 0.5333, 0.0446, 0.8224], ["O", 0.1347, 0.3041, 0.8134], ["O", 0.191, 0.856, 0.6451], ["O", 0.3047, 0.658, 0.963], ["Al", 0.3424, 0.3418, 0.6626], ["O", 0.7403, 0.2815, 0.7102], ["O", 0.51, 0.1636, 0.9172], ["O", 0.2132, 0.8436, 0.7906], ["O", 0.2513, 0.8255, 0.8509], ["O", 0.5501, 0.6161, 0.7023], ["Ta", 0.9837, 0.4249, 0.8868], ["Al", 0.3397, 0.4925, 0.8874], ["Al", 0.5753, 0.8026, 0.7668], ["O", 0.6818, 0.9979, 0.7621], ["O", 0.6057, 0.3753, 0.8633], ["O", 0.3961, 0.0963, 0.7817], ["Al", 0.5073, 0.8515, 0.9056], ["O", 0.329, 0.1751, 0.6467], ["Ta", 0.6443, 0.1684, 0.6776], ["O", 0.5593, 0.3436, 0.7444], ["O", 0.69, 0.8256, 0.6492], ["O", 0.6957, 0.3336, 0.9639], ["Al", 0.4141, 0.2382, 0.7203], ["Al", 0.9717, 0.1927, 0.8346], ["O", 0.3448, 0.5967, 0.8542], ["Al", 0.6732, 0.1019, 0.7959], ["O", 0.3656, 0.3714, 0.8604], ["Ta", 0.0304, 0.6568, 0.7806], ["O", 0.8243, 0.6588, 0.6444], ["O", 0.9173, 0.6974, 0.8052], ["Al", 0.3053, 0.0108, 0.6669], ["Al", 0.1442, 0.4063, 0.7823], ["O", 0.0463, 0.8674, 0.8821], ["O", 0.6712, 0.3139, 0.648], ["Al", 0.5287, 0.2908, 0.784], ["Ta", 0.3361, 0.9842, 0.826], ["Al", 0.1945, 0.7025, 0.941], ["Ta", 0.1876, 0.0043, 0.7715], ["O", 0.5141, 0.039, 0.9649], ["Ta", 0.8363, 0.0067, 0.6765], ["O", 0.8495, 0.8425, 0.6933], ["Ta", 0.4531, 0.2613, 0.888], ["Al", 0.6795, 0.179, 0.9386], ["O", 0.1868, 0.048, 0.8137], ["O", 0.1105, 0.5457, 0.7923], ["O", 0.1033, 0.6812, 0.6955], ["O", 0.5671, 0.8812, 0.868], ["O", 0.3564, 0.1166, 0.8585], ["O", 0.44, 0.7197, 0.7402], ["O", 0.4529, 0.1309, 0.6943], ["O", 0.3528, 0.8582, 0.9194], ["O", 0.5062, 0.5092, 0.9658], ["Al", 0.7398, 0.3621, 0.7447], ["O", 0.3319, 0.1563, 0.9628], ["O", 0.9918, 0.5605, 0.8597], ["O", 0.9629, 0.0833, 0.9078], ["O", 0.2573, 0.1289, 0.7398], ["O", 0.4159, 0.4029, 0.9148], ["O", 0.9183, 0.0933, 0.7142], ["O", 0.8059, 0.5987, 0.7003], ["O", 0.9116, 0.2719, 0.8602], ["O", 0.216, 0.5119, 0.6997], ["O", 0.1597, 0.4347, 0.8976], ["O", 0.6976, 0.744, 0.7728], ["O", 0.6653, 0.8119, 0.9641], ["O", 0.6858, 0.2537, 0.7779], ["Al", 0.3653, 0.012, 0.9414], ["Ta", 0.8262, 0.9839, 0.9357], ["O", 0.7018, 0.5181, 0.917], ["O", 0.8125, 0.1467, 0.9629], ["O", 0.4801, 0.6624, 0.9086], ["O", 0.8951, 0.5278, 0.753], ["O", 0.9814, 0.0273, 0.6472], ["Ta", 0.7006, 0.6551, 0.6765], ["Al", 0.0926, 0.7385, 0.8755], ["Al", 0.2779, 0.2632, 0.9393], ["O", 0.6538, 0.4646, 0.8014], ["O", 0.0135, 0.5001, 0.6474], ["O", 0.9889, 0.2893, 0.7602], ["O", 0.6227, 0.6415, 0.8335], ["O", 0.3181, 0.6662, 0.6481], ["O", 0.186, 0.3201, 0.9623], ["Al", 0.5385, 0.4393, 0.8341], ["O", 0.6633, 0.0107, 0.9205], ["O", 0.8306, 0.35, 0.9175], ["O", 0.1504, 0.9537, 0.6918], ["O", 0.2886, 0.4367, 0.759], ["Ta", 0.0101, 0.776, 0.7059], ["Ta", 0.3644, 0.5363, 0.7233], ["Ta", 0.512, 0.74, 0.8394], ["O", 0.4037, 0.3102, 0.8094], ["O", 0.0778, 0.1324, 0.8541], ["O", 0.8123, 0.1521, 0.6483], ["O", 0.2014, 0.8562, 0.9624]]}, "structure_after_r2scan": {"lattice_angstrom": [[9.228, 5.328, 0.0], [-9.228, 5.328, 0.0], [0.0, 0.0, 44.873]], "sites_fractional": [["Si", 0.0024, 0.5006, 0.6116], ["Si", 0.1685, 0.8353, 0.6099], ["Si", 0.9977, 0.0051, 0.6112], ["Si", 0.1695, 0.3354, 0.6109], ["Si", 0.3302, 0.6673, 0.6123], ["Si", 0.3314, 0.167, 0.6088], ["Si", 0.5029, 0.5016, 0.6099], ["Si", 0.6687, 0.8318, 0.6119], ["Si", 0.4957, 0.002, 0.6111], ["Si", 0.6686, 0.3318, 0.6112], ["Si", 0.8346, 0.6656, 0.6088], ["Si", 0.831, 0.1663, 0.611], ["C", 0.1661, 0.6674, 0.5963], ["C", 0.3334, 0.0024, 0.5955], ["C", 0.1655, 0.1673, 0.5963], ["C", 0.3358, 0.503, 0.597], ["C", 0.5008, 0.8347, 0.5992], ["C", 0.5016, 0.3337, 0.597], ["C", 0.6669, 0.6672, 0.5963], ["C", 0.8303, 0.9998, 0.5969], ["C", 0.6655, 0.1655, 0.5968], ["C", 0.8342, 0.498, 0.5969], ["C", 0.0003, 0.8369, 0.5974], ["C", 0.9999, 0.3318, 0.5977], ["Si", 0.1664, 0.6665, 0.5548], ["Si", 0.3335, 0.0004, 0.5541], ["Si", 0.1659, 0.1664, 0.5545], ["Si", 0.3336, 0.5008, 0.5549], ["Si", 0.5002, 0.8336, 0.5556], ["Si", 0.5005, 0.3333, 0.5546], ["Si", 0.666, 0.6669, 0.5544], ["Si", 0.8324, 0.9998, 0.5547], ["Si", 0.6664, 0.1662, 0.5547], ["Si", 0.8336, 0.4991, 0.5548], ["Si", 0.0003, 0.8344, 0.5549], ["Si", 1.0, 0.3329, 0.5551], ["C", 0.1667, 0.5, 0.5407], ["C", 0.3333, 0.8333, 0.5407], ["C", 0.1667, 1.0, 0.5407], ["C", 0.3333, 0.3333, 0.5407], ["C", 0.5, 0.6667, 0.5407], ["C", 0.5, 0.1667, 0.5407], ["C", 0.6667, 0.5, 0.5407], ["C", 0.8333, 0.8333, 0.5407], ["C", 0.6667, 1.0, 0.5407], ["C", 0.8333, 0.3333, 0.5407], ["C", 0.0, 0.6667, 0.5407], ["C", 0.0, 0.1667, 0.5407], ["Si", 0.1667, 0.5, 0.4985], ["Si", 0.3333, 0.8333, 0.4985], ["Si", 0.1667, 1.0, 0.4985], ["Si", 0.3333, 0.3333, 0.4985], ["Si", 0.5, 0.6667, 0.4985], ["Si", 0.5, 0.1667, 0.4985], ["Si", 0.6667, 0.5, 0.4985], ["Si", 0.8333, 0.8333, 0.4985], ["Si", 0.6667, 1.0, 0.4985], ["Si", 0.8333, 0.3333, 0.4985], ["Si", 0.0, 0.6667, 0.4985], ["Si", 0.0, 0.1667, 0.4985], ["C", 0.1667, 0.6667, 0.4844], ["C", 0.3333, 0.0, 0.4844], ["C", 0.1667, 0.1667, 0.4844], ["C", 0.3333, 0.5, 0.4844], ["C", 0.5, 0.8333, 0.4844], ["C", 0.5, 0.3333, 0.4844], ["C", 0.6667, 0.6667, 0.4844], ["C", 0.8333, 0.0, 0.4844], ["C", 0.6667, 0.1667, 0.4844], ["C", 0.8333, 0.5, 0.4844], ["C", 0.0, 0.8333, 0.4844], ["C", 0.0, 0.3333, 0.4844], ["Si", 0.1667, 0.6667, 0.4424], ["Si", 0.3333, 0.0, 0.4424], ["Si", 0.1667, 0.1667, 0.4424], ["Si", 0.3333, 0.5, 0.4424], ["Si", 0.5, 0.8333, 0.4424], ["Si", 0.5, 0.3333, 0.4424], ["Si", 0.6667, 0.6667, 0.4424], ["Si", 0.8333, 0.0, 0.4424], ["Si", 0.6667, 0.1667, 0.4424], ["Si", 0.8333, 0.5, 0.4424], ["Si", 0.0, 0.8333, 0.4424], ["Si", 0.0, 0.3333, 0.4424], ["C", 1.0, 0.5, 0.4285], ["C", 0.1667, 0.8333, 0.4285], ["C", 0.0, 0.0, 0.4285], ["C", 0.1667, 0.3333, 0.4285], ["C", 0.3333, 0.6667, 0.4285], ["C", 0.3333, 0.1667, 0.4285], ["C", 0.5, 0.5, 0.4285], ["C", 0.6667, 0.8333, 0.4285], ["C", 0.5, 1.0, 0.4285], ["C", 0.6667, 0.3333, 0.4285], ["C", 0.8333, 0.6667, 0.4285], ["C", 0.8333, 0.1667, 0.4285], ["Si", 1.0, 0.5, 0.3863], ["Si", 0.1667, 0.8333, 0.3863], ["Si", 0.0, 0.0, 0.3863], ["Si", 0.1667, 0.3333, 0.3863], ["Si", 0.3333, 0.6667, 0.3863], ["Si", 0.3333, 0.1667, 0.3863], ["Si", 0.5, 0.5, 0.3863], ["Si", 0.6667, 0.8333, 0.3863], ["Si", 0.5, 1.0, 0.3863], ["Si", 0.6667, 0.3333, 0.3863], ["Si", 0.8333, 0.6667, 0.3863], ["Si", 0.8333, 0.1667, 0.3863], ["C", 0.1667, 0.6667, 0.3722], ["C", 0.3333, 0.0, 0.3722], ["C", 0.1667, 0.1667, 0.3722], ["C", 0.3333, 0.5, 0.3722], ["C", 0.5, 0.8333, 0.3722], ["C", 0.5, 0.3333, 0.3722], ["C", 0.6667, 0.6667, 0.3722], ["C", 0.8333, 0.0, 0.3722], ["C", 0.6667, 0.1667, 0.3722], ["C", 0.8333, 0.5, 0.3722], ["C", 0.0, 0.8333, 0.3722], ["C", 0.0, 0.3333, 0.3722], ["H", 0.1667, 0.6667, 0.3484], ["H", 0.3333, 0.0, 0.3484], ["H", 0.1667, 0.1667, 0.3484], ["H", 0.3333, 0.5, 0.3484], ["H", 0.5, 0.8333, 0.3484], ["H", 0.5, 0.3333, 0.3484], ["H", 0.6667, 0.6667, 0.3484], ["H", 0.8333, 0.0, 0.3484], ["H", 0.6667, 0.1667, 0.3484], ["H", 0.8333, 0.5, 0.3484], ["H", 0.0, 0.8333, 0.3484], ["H", 0.0, 0.3333, 0.3484], ["Si", 0.0008, 0.5066, 0.9991], ["Si", 0.171, 0.8365, 0.9997], ["Si", 0.9954, 0.9979, 0.0], ["Si", 0.1701, 0.3307, 0.998], ["Si", 0.3282, 0.6633, 0.9988], ["Si", 0.3327, 0.1638, 0.0003], ["Si", 0.5002, 0.501, 0.0019], ["Si", 0.6639, 0.8273, 0.0006], ["Si", 0.5039, 0.0041, 0.0011], ["Si", 0.6705, 0.3319, 0.0008], ["Si", 0.8285, 0.662, 0.9998], ["Si", 0.832, 0.1637, 0.9998], ["C", 0.1665, 0.6686, 0.0142], ["C", 0.3349, 0.0007, 0.0145], ["C", 0.1655, 0.1636, 0.0136], ["C", 0.3317, 0.4989, 0.0138], ["C", 0.4981, 0.832, 0.0128], ["C", 0.5006, 0.3315, 0.0133], ["C", 0.6668, 0.6654, 0.0154], ["C", 0.8304, 0.9977, 0.0144], ["C", 0.6695, 0.167, 0.0151], ["C", 0.8332, 0.4995, 0.0146], ["C", 0.9996, 0.8315, 0.0122], ["C", 0.0018, 0.3349, 0.0111], ["Si", 0.1665, 0.667, 0.0559], ["Si", 0.3333, 0.9999, 0.0563], ["Si", 0.1664, 0.1661, 0.0558], ["Si", 0.3324, 0.4998, 0.0558], ["Si", 0.4994, 0.8328, 0.0556], ["Si", 0.5001, 0.3327, 0.056], ["Si", 0.667, 0.6666, 0.0566], ["Si", 0.8325, 0.9995, 0.0562], ["Si", 0.6675, 0.1667, 0.0566], ["Si", 0.8334, 0.5, 0.0562], ["Si", 0.9999, 0.8326, 0.0555], ["Si", 0.0006, 0.3339, 0.055], ["C", 0.1667, 0.5, 0.07], ["C", 0.3333, 0.8333, 0.07], ["C", 0.1667, 1.0, 0.07], ["C", 0.3333, 0.3333, 0.07], ["C", 0.5, 0.6667, 0.07], ["C", 0.5, 0.1667, 0.07], ["C", 0.6667, 0.5, 0.07], ["C", 0.8333, 0.8333, 0.07], ["C", 0.6667, 1.0, 0.07], ["C", 0.8333, 0.3333, 0.07], ["C", 0.0, 0.6667, 0.07], ["C", 0.0, 0.1667, 0.07], ["Si", 0.1667, 0.5, 0.1122], ["Si", 0.3333, 0.8333, 0.1122], ["Si", 0.1667, 1.0, 0.1122], ["Si", 0.3333, 0.3333, 0.1122], ["Si", 0.5, 0.6667, 0.1122], ["Si", 0.5, 0.1667, 0.1122], ["Si", 0.6667, 0.5, 0.1122], ["Si", 0.8333, 0.8333, 0.1122], ["Si", 0.6667, 1.0, 0.1122], ["Si", 0.8333, 0.3333, 0.1122], ["Si", 0.0, 0.6667, 0.1122], ["Si", 0.0, 0.1667, 0.1122], ["C", 0.1667, 0.6667, 0.1263], ["C", 0.3333, 0.0, 0.1263], ["C", 0.1667, 0.1667, 0.1263], ["C", 0.3333, 0.5, 0.1263], ["C", 0.5, 0.8333, 0.1263], ["C", 0.5, 0.3333, 0.1263], ["C", 0.6667, 0.6667, 0.1263], ["C", 0.8333, 0.0, 0.1263], ["C", 0.6667, 0.1667, 0.1263], ["C", 0.8333, 0.5, 0.1263], ["C", 0.0, 0.8333, 0.1263], ["C", 0.0, 0.3333, 0.1263], ["Si", 0.1667, 0.6667, 0.1683], ["Si", 0.3333, 0.0, 0.1683], ["Si", 0.1667, 0.1667, 0.1683], ["Si", 0.3333, 0.5, 0.1683], ["Si", 0.5, 0.8333, 0.1683], ["Si", 0.5, 0.3333, 0.1683], ["Si", 0.6667, 0.6667, 0.1683], ["Si", 0.8333, 0.0, 0.1683], ["Si", 0.6667, 0.1667, 0.1683], ["Si", 0.8333, 0.5, 0.1683], ["Si", 0.0, 0.8333, 0.1683], ["Si", 0.0, 0.3333, 0.1683], ["C", 1.0, 0.5, 0.1822], ["C", 0.1667, 0.8333, 0.1822], ["C", 0.0, 0.0, 0.1822], ["C", 0.1667, 0.3333, 0.1822], ["C", 0.3333, 0.6667, 0.1822], ["C", 0.3333, 0.1667, 0.1822], ["C", 0.5, 0.5, 0.1822], ["C", 0.6667, 0.8333, 0.1822], ["C", 0.5, 1.0, 0.1822], ["C", 0.6667, 0.3333, 0.1822], ["C", 0.8333, 0.6667, 0.1822], ["C", 0.8333, 0.1667, 0.1822], ["Si", 1.0, 0.5, 0.2244], ["Si", 0.1667, 0.8333, 0.2244], ["Si", 0.0, 0.0, 0.2244], ["Si", 0.1667, 0.3333, 0.2244], ["Si", 0.3333, 0.6667, 0.2244], ["Si", 0.3333, 0.1667, 0.2244], ["Si", 0.5, 0.5, 0.2244], ["Si", 0.6667, 0.8333, 0.2244], ["Si", 0.5, 1.0, 0.2244], ["Si", 0.6667, 0.3333, 0.2244], ["Si", 0.8333, 0.6667, 0.2244], ["Si", 0.8333, 0.1667, 0.2244], ["C", 0.1667, 0.6667, 0.2385], ["C", 0.3333, 0.0, 0.2385], ["C", 0.1667, 0.1667, 0.2385], ["C", 0.3333, 0.5, 0.2385], ["C", 0.5, 0.8333, 0.2385], ["C", 0.5, 0.3333, 0.2385], ["C", 0.6667, 0.6667, 0.2385], ["C", 0.8333, 0.0, 0.2385], ["C", 0.6667, 0.1667, 0.2385], ["C", 0.8333, 0.5, 0.2385], ["C", 0.0, 0.8333, 0.2385], ["C", 0.0, 0.3333, 0.2385], ["H", 0.1667, 0.6667, 0.2623], ["H", 0.3333, 0.0, 0.2623], ["H", 0.1667, 0.1667, 0.2623], ["H", 0.3333, 0.5, 0.2623], ["H", 0.5, 0.8333, 0.2623], ["H", 0.5, 0.3333, 0.2623], ["H", 0.6667, 0.6667, 0.2623], ["H", 0.8333, 0.0, 0.2623], ["H", 0.6667, 0.1667, 0.2623], ["H", 0.8333, 0.5, 0.2623], ["H", 0.0, 0.8333, 0.2623], ["H", 0.0, 0.3333, 0.2623], ["O", 0.1928, 0.3398, 0.6468], ["O", 0.4785, 0.0203, 0.6477], ["O", 0.4748, 0.7761, 0.8009], ["Al", 0.7329, 0.651, 0.7997], ["O", 0.0608, 0.8101, 0.7474], ["O", 0.8051, 0.6364, 0.9634], ["O", 0.6618, 0.0032, 0.6893], ["O", 0.7648, 0.8022, 0.9157], ["Al", 0.2374, 0.2275, 0.8306], ["O", 0.3592, 0.3434, 0.7007], ["Ta", 0.6217, 0.6196, 0.9329], ["O", 0.2393, 0.1376, 0.9082], ["Al", 0.826, 0.4917, 0.9424], ["O", 0.9738, 0.9964, 0.9639], ["Al", 0.1621, 0.5871, 0.6707], ["O", 0.0003, 0.5419, 0.9629], ["Al", 0.0765, 0.033, 0.8862], ["O", 0.0097, 0.0193, 0.7713], ["O", 0.0806, 0.637, 0.91], ["Ta", 0.8912, 0.0861, 0.7577], ["O", 0.5084, 0.4928, 0.6477], ["O", 0.8375, 0.1072, 0.8066], ["O", 0.5339, 0.0368, 0.8222], ["O", 0.1333, 0.3022, 0.8134], ["O", 0.1898, 0.854, 0.6453], ["O", 0.3044, 0.655, 0.9631], ["Al", 0.34, 0.3389, 0.6625], ["O", 0.7365, 0.2796, 0.7098], ["O", 0.5106, 0.1609, 0.9176], ["O", 0.2113, 0.8403, 0.7907], ["O", 0.2548, 0.8186, 0.8508], ["O", 0.5503, 0.6099, 0.703], ["Ta", 0.984, 0.421, 0.8874], ["Al", 0.3372, 0.4853, 0.8881], ["Al", 0.5688, 0.7982, 0.7672], ["O", 0.6767, 0.9933, 0.7629], ["O", 0.6044, 0.3742, 0.8634], ["O", 0.3965, 0.0933, 0.7826], ["Al", 0.5068, 0.8476, 0.9057], ["O", 0.327, 0.1728, 0.6466], ["Ta", 0.6433, 0.166, 0.6769], ["O", 0.5549, 0.339, 0.7445], ["O", 0.6893, 0.8239, 0.6494], ["O", 0.6953, 0.3301, 0.9642], ["Al", 0.4113, 0.233, 0.7201], ["Al", 0.971, 0.1904, 0.8347], ["O", 0.3376, 0.5863, 0.8549], ["Al", 0.6738, 0.1014, 0.7958], ["O", 0.3623, 0.3638, 0.8607], ["Ta", 0.0264, 0.6534, 0.7804], ["O", 0.8237, 0.6569, 0.6446], ["O", 0.915, 0.6958, 0.8053], ["Al", 0.305, 0.0093, 0.6666], ["Al", 0.141, 0.4016, 0.7818], ["O", 0.0497, 0.8634, 0.8811], ["O", 0.6699, 0.3138, 0.6479], ["Al", 0.5269, 0.2887, 0.7842], ["Ta", 0.3375, 0.9799, 0.8263], ["Al", 0.1933, 0.6989, 0.9415], ["Ta", 0.1871, 0.0006, 0.772], ["O", 0.5138, 0.0367, 0.965], ["Ta", 0.8345, 0.0036, 0.6763], ["O", 0.8484, 0.8387, 0.6928], ["Ta", 0.4545, 0.2579, 0.8883], ["Al", 0.6785, 0.1744, 0.9392], ["O", 0.189, 0.0458, 0.8144], ["O", 0.1066, 0.5409, 0.7912], ["O", 0.1038, 0.6786, 0.6956], ["O", 0.5629, 0.873, 0.868], ["O", 0.3632, 0.1115, 0.8587], ["O", 0.4389, 0.7165, 0.7394], ["O", 0.4511, 0.1276, 0.6942], ["O", 0.353, 0.8554, 0.9195], ["O", 0.5058, 0.5087, 0.9658], ["Al", 0.7359, 0.359, 0.7443], ["O", 0.3302, 0.1523, 0.9627], ["O", 0.9932, 0.5555, 0.8596], ["O", 0.9618, 0.0761, 0.9074], ["O", 0.2566, 0.1231, 0.7401], ["O", 0.4145, 0.3976, 0.915], ["O", 0.9117, 0.083, 0.7149], ["O", 0.8062, 0.5972, 0.7004], ["O", 0.9108, 0.2677, 0.8609], ["O", 0.2144, 0.5088, 0.6995], ["O", 0.1568, 0.4248, 0.8983], ["O", 0.6965, 0.746, 0.7736], ["O", 0.666, 0.8098, 0.9641], ["O", 0.6846, 0.2526, 0.778], ["Al", 0.3648, 0.0082, 0.9417], ["Ta", 0.8264, 0.9805, 0.9359], ["O", 0.6995, 0.5124, 0.9174], ["O", 0.8117, 0.1433, 0.963], ["O", 0.4791, 0.6578, 0.9088], ["O", 0.8891, 0.525, 0.7531], ["O", 0.9814, 0.0271, 0.6474], ["Ta", 0.6993, 0.6505, 0.6763], ["Al", 0.0956, 0.7334, 0.8752], ["Al", 0.2747, 0.2572, 0.9392], ["O", 0.6513, 0.4635, 0.8016], ["O", 0.0128, 0.4989, 0.6473], ["O", 0.9873, 0.2816, 0.7598], ["O", 0.6158, 0.6376, 0.8336], ["O", 0.3174, 0.6648, 0.6481], ["O", 0.1858, 0.3169, 0.9622], ["Al", 0.5354, 0.4366, 0.8342], ["O", 0.6627, 0.0068, 0.9205], ["O", 0.8304, 0.3467, 0.918], ["O", 0.151, 0.9521, 0.692], ["O", 0.2885, 0.435, 0.7591], ["Ta", 0.0106, 0.7739, 0.7056], ["Ta", 0.3627, 0.5321, 0.7231], ["Ta", 0.5008, 0.7318, 0.8393], ["O", 0.4016, 0.3087, 0.8094], ["O", 0.0759, 0.1274, 0.8538], ["O", 0.8104, 0.1512, 0.6485], ["O", 0.2011, 0.8529, 0.9625]]}, "definitions": "The barrier for holes is the channel's valence edge less the insulator's, and that for electrons is the insulator's conduction edge less the channel's. By our own rule, the glass's valence edge passes over one filled level for every 20 anions, which in oxides usually puts it 0.2 to 0.7 eV under the highest, and with nitrogen can put it further. Its conduction edge passes over up to as many empty levels that are spread over fewer than ten atoms.", "run_times": ["r²SCAN and HSE06 on the channel's crystal (8 atoms): 8 s on 16 vCPUs (Intel Xeon).", "melt, quench and vibrations of the glass with PET-MAD, 6 runs (110 atoms): 2,132 to 2,252 s each on 4 vCPUs (AMD EPYC).", "r²SCAN relaxation of the glass in the DFT code, 6 runs (110 atoms): 205 to 323 s each on 16 vCPUs (AMD EPYC, Intel Xeon).", "levels of the glass in the DFT code, once with HSE06 and twice with dielectric-dependent PBE0, 6 runs (110 atoms): 183 to 778 s each on 16 vCPUs (AMD EPYC, Intel Xeon).", "melt and quench of the insulator on the channel with PET-MAD, 10 runs (284 atoms): 673 to 5,491 s each on 16 vCPUs (AMD EPYC, Intel Xeon).", "r²SCAN relaxation of the stack in the DFT code, 10 runs (380 atoms): 177 to 389 s each on 16 vCPUs (AMD EPYC, Intel Xeon)."]}